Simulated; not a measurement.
{"formula": "Pa2Br5", "space_group": "P2_1/m", "property": "band gap", "method": {"name": "HSE06, without phonons or spin–orbit coupling", "program": "dft", "known_error": "We have no test on such magnets, and in our tests on four magnetic dioxides of actinides HSE06 missed the measured gap by 0.3 eV on average."}, "notes": ["HSE06's band edges were sought on its k-mesh, at points where the ground state's bands lie at or near their edges, and where its own levels pointed to a narrower gap. So a place that symmetry doesn't fix is usually taken from those bands, and is only rough.", "Spin–orbit coupling, which is left out, splits a partly filled f shell, and may change this gap markedly.", "Coordinates of k are in the reciprocal axes of the conventional cell.", "The remaining notes are on the crystal's structure and ground state.", "Few compounds of Pa have been made, so a missing competing phase is likelier than usual.", "A partly filled 5f shell has several states in r²SCAN, and a calculation can end in one that is up to 0.1 eV per atom above the lowest, with another gap and another ranking of the magnetic orders.", "r²SCAN puts the filled 5f levels of protactinium too high and the empty ones too low, so the real gap may be much wider than r²SCAN's, as it was by 1.5 to 2 eV in our tests of three dioxides.", "r²SCAN+rVV10 can choose the wrong magnetic order, or give one to a crystal that really has none."], "caution": "Some of these results are doubtful; see the notes after them.", "values": {"band_gap_eV": 1.06, "gap_type": "indirect", "valence_top_at": "near k = (0.03, 0.29, −0.47)", "conduction_bottom_at": "zone-boundary point k = (0.5, 0, 0)", "least_direct_gap_eV": 1.21, "least_direct_gap_at": "near k = (0.03, 0.29, −0.47)", "band_gap_with_spin_orbit_eV": null}, "structure": {"cell": {"a": 8.134, "b": 3.771, "c": 13.34, "beta": 92.28}, "sites": [["Pa", "2e", 0.0822, 0.25, 0.1642], ["Pa", "2e", 0.614, 0.25, 0.6591], ["Br", "2e", 0.1219, 0.25, 0.3854], ["Br", "2e", 0.1679, 0.25, 0.7729], ["Br", "2e", 0.4465, 0.25, 0.1773], ["Br", "2e", 0.6442, 0.25, 0.4273], ["Br", "2e", 0.8086, 0.25, 0.9949]], "relaxed_in": "r²SCAN+rVV10", "starting_structure": "a guess, made by putting other elements into another crystal's structure, and relaxing or resizing it with learned potentials"}, "ground_state": {"method": "r²SCAN+rVV10", "program": "dft", "energy_above_hull_meV_per_atom": 65, "band_gap_eV": 0.4, "band_gap_with_spin_orbit_eV": 0.36, "magnetic_order": "antiferromagnetic"}, "notes_on_the_results": {"notes": ["HSE06's state is the lower of two that were found with the d or f orbitals filled differently, by 30 meV per atom.", "HSE06 with spin–orbit coupling isn't set up here for magnets. The change that the coupling makes in r²SCAN+rVV10 would leave a gap of 1.02 eV, but what it does to this partly filled shell there needn't hold in HSE06.", "The remaining notes are on the crystal's structure and ground state.", "The ground state's moments on protactinium are the spins alone, without the orbital moments that spin–orbit coupling brings. The real moments on protactinium, and their order, may be quite different, or they may vanish."]}, "run_times": {"this_property": ["HSE06 single point with band energies, 2 runs (14 atoms, 24 k-points, bands at 7 k-points, spin-polarised): 7.6 to 44 min each on 16 vCPUs (AMD EPYC).", "PBEsol+U single point, 2 runs (14 atoms, 8 k-points, spin-polarised): 23 s each on 4 vCPUs (AMD EPYC).", "PBEsol+U search for the lowest filling of the orbitals (14 atoms, 8 k-points, spin-polarised, light settings): 4.1 min on 4 vCPUs (AMD EPYC).", "Together these used 14 vCPU-hours."]}}